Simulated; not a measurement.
{"formula": "V7Ga", "space_group": "I4/mmm", "property": "electric field gradients and quadrupole couplings", "method": {"name": "r²SCAN", "program": "dft", "known_error": "In our tests on 74 crystals, none a known magnet or with a U, 83 quadrupole couplings lay typically 10% from the measured ones, but small ones can be far off, and in four salts with nearly degenerate d orbitals Fe's Mössbauer splittings were mostly 1.6 to 3 times too large."}, "notes": ["The gradients are for atoms at rest. Vzz is the tensor's principal value of largest size. A coupling is the size of eQVzz/h, for the isotope's tabulated quadrupole moment Q (Stone, IAEA, INDC(NDS)-0833, 2021). A site's number counts its element's sites in the structure's order.", "The gradients are those of the magnetic state, whose order, uneven filling of the orbitals or slight distortion can give a site a gradient or an asymmetry that the structure's symmetry forbids. Where it makes a site's atoms differ, the largest is given. An NQR line leaves out the hyperfine field of that order, which would split it.", "The remaining notes are on the crystal's structure and ground state.", "r²SCAN can give a metal moments that are too large, or that the real one lacks, and can choose the wrong order."], "caution": "Some of these results are doubtful; see the notes after them.", "values": {"sites": {"V1": {"Vzz_1e21_V_per_m2": -6.22, "asymmetry": 0.0, "isotope": "51V", "quadrupole_coupling_size_MHz": 7.82, "highest_NQR_line_MHz": 1.68}, "V2": {"Vzz_1e21_V_per_m2": 3.06, "asymmetry": 0.0, "isotope": "51V", "quadrupole_coupling_size_MHz": 3.85, "highest_NQR_line_MHz": 0.824}, "V3": {"Vzz_1e21_V_per_m2": -1.78, "asymmetry": 0.49, "isotope": "51V", "quadrupole_coupling_size_MHz": 2.24, "highest_NQR_line_MHz": 0.468}, "Ga": {"Vzz_1e21_V_per_m2": 1.47, "asymmetry": 0.0, "Vzz_axis": "along c", "isotope": "69Ga", "quadrupole_coupling_size_MHz": 6.07, "highest_NQR_line_MHz": 3.03}}}, "structure": {"cell": {"a": 4.246, "c": 12.129}, "sites": [["V", "2a", 0, 0, 0], ["V", "4e", 0, 0, 0.2471], ["V", "8g", 0, 0.5, 0.1309], ["Ga", "2b", 0, 0, 0.5]], "relaxed_in": "r²SCAN", "starting_structure": "a calculated one from the Alexandria database"}, "ground_state": {"method": "r²SCAN", "program": "dft", "energy_above_hull_meV_per_atom": 40, "magnetic_order": "antiferromagnetic"}, "notes_on_the_results": {"notes": ["By Löwdin's projections, Ga's p orbital along the axis of Vzz holds 0.98 electrons, and the two across it 1.02 each on average. These counts move charge from anions to cations, so they compare only between sites with like neighbours, and to about 0.03 electron. In our tests an imbalance of under 0.2 electron followed the gradient poorly.", "At V1, V2 and V3, a coarser mesh of k-points may change the gradient by up to a quarter, or by 0.04 × 10²¹ V/m² where it is small.", "The remaining notes are on the crystal's structure and ground state.", "The crystal lies 40 meV per atom above another structure of this formula, one from our own calculations in space group F4_132."]}, "run_times": {"this_property": ["r²SCAN single point with electric field gradients, 2 runs (8 atoms, spin-polarised): 1.8 min (1,728 k-points) and 2.4 min (4,000 k-points) on 16 vCPUs (AMD EPYC).", "r²SCAN single point (8 atoms, 784 k-points, spin-polarised): 38 s on 16 vCPUs (AMD EPYC).", "Together these used 78 vCPU-minutes."]}}